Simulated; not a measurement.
{"formula": "Li4MnPtO6", "space_group": "C2", "property": "effective masses", "method": {"name": "r²SCAN+U without spin–orbit coupling or phonons, as the bare bands' conductivity masses, averaged over each edge's carriers at 300 K", "program": "The DFT code and BoltzTraP2 26.3.1"}, "notes": ["A carrier's mass is the harmonic mean over directions.", "The distance to the next band is the least at one k-point, among the states within 0.1 eV of the edge.", "A density-of-states mass is that of one band with both spins which would hold as many carriers.", "Spin–orbit coupling on its heavy atoms can change the masses markedly.", "The moments are held in their order, which a real crystal may have lost at 300 K. Another order, even of nearly the same energy, can halve or double a heavy mass.", "These masses can depend strongly on the U, and with the same U two codes differed by a quarter in one of our tests. Real carriers in such a crystal may hop as small polarons, which are left out.", "Coordinates of k are in the reciprocal axes of the conventional cell.", "The remaining notes are on the crystal's structure and ground state.", "In our tests on oxides, the gap in r²SCAN with a U missed measured ones by 0.5 eV on average, and was about as often too wide as too narrow.", "r²SCAN+U can choose the wrong magnetic order, or give one to a crystal that really has none."], "caution": "Some of these results are doubtful; see the notes after them.", "values": {"electron_mass_mₑ": 1.9, "electron_masses_by_direction_mₑ": {"at 7° from [101]": 1.0, "along b": 2.0, "at 7° from [10−1]": 9.2}, "electron_density_of_states_mass_mₑ": 1.9, "effective_density_of_conduction_states_at_300_K_per_cm3": 6.4e+19, "conduction_bottom_at": "zone-boundary point k = (0, 1, 0.5)", "distance_to_the_next_conduction_band_of_its_spin_eV": 0.22, "distance_to_the_conduction_bottom_of_the_other_spin_eV": 0.77, "hole_mass_mₑ": 3.3, "hole_masses_by_direction_mₑ": {"at 2° from c": 2.9, "along b": 3.2, "at 2° from the normal to the bc plane": 4.2}, "hole_density_of_states_mass_mₑ": 2.6, "effective_density_of_valence_states_at_300_K_per_cm3": 1e+20, "valence_top_at": "zone-boundary point k = (0, 1, 0)", "distance_to_the_next_valence_band_of_its_spin_eV": 0.3, "distance_to_the_valence_top_of_the_other_spin_eV": 0.03}, "structure": {"cell": {"a": 5.043, "b": 8.732, "c": 5.048, "beta": 109.55}, "sites": [["Li", "2a", 0, 0, 0], ["Li", "2a", 0, 0.3239, 0], ["Li", "2a", 0, 0.6565, 0], ["Li", "2b", 0, 0.161, 0.5], ["Mn", "2b", 0, 0.4939, 0.5], ["Pt", "2b", 0, 0.8275, 0.5], ["O", "4c", 0.227, 0.6529, 0.7316], ["O", "4c", 0.237, 0.4899, 0.2725], ["O", "4c", 0.2399, 0.3402, 0.73]], "relaxed_in": "r²SCAN+U (U = 1.7 eV on Mn)", "starting_structure": "a calculated one from the Open Quantum Materials Database"}, "ground_state": {"method": "r²SCAN+U", "program": "dft", "energy_above_hull_meV_per_atom": 5, "magnetic_order": "ferromagnetic", "kind_of_order_is_decided_in_this_method": false}, "notes_on_the_results": {"notes": ["The gap of these bands, 1.86 eV, is well under HSE06's, 3.11, but HSE06 can overstate the gaps of such compounds, so either may be the nearer.", "The remaining notes are on the crystal's structure and ground state.", "The magnetic order is undecided, since the lowest states are too close to rank with confidence.", "The gap depends on the order: in r²SCAN+U and on the same k-points, another state, with opposed spins and no net moment, has a gap that is 0.27 eV wider."], "on_the_method": {"known_error": "We have no test on magnets or on bands as narrow as its holes', whose masses depend strongly on the functional and the U, and whose real carriers often hop as small polarons."}}, "run_times": {"this_property": ["r²SCAN+U single point with band energies, 6 runs (12 atoms, 8×8×8 k-mesh, spin-polarised): from 25 s (bands at 1 k-point) to 49 s (bands at 320 k-points) on 16 vCPUs (Intel Xeon), summing to 3.6 min.", "BoltzTraP2, band interpolation and Boltzmann transport (12 atoms, 7 bands, 539 irreducible k-points): 17 s on 4 vCPUs (AMD EPYC).", "Together these used 60 vCPU-minutes."]}}